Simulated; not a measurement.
{"formula": "Au7Zn2Al", "space_group": "P3m1", "property": "Bader charges", "method": {"name": "r²SCAN, with Bader's analysis of the density", "program": "our DFT code", "known_error": "In our tests on over 100 crystals, our DFT code's and VASP's mean charges of an element differed by 0.01 e in the median, and by about 0.3 e at most, in perchlorates, where our DFT code's match a calculation with all the electrons."}, "notes": ["Sites are numbered by element in the order of the structure's list, and are given only where an element's atoms differ by 0.05 e or more.", "A Bader charge is not an oxidation state: in a salt it's usually smaller, and in an alloy it also counts how the atoms share the space.", "Our own script averages the atoms' charges, and gives any maximum of the density on a bond between two like atoms of a non-metal or metalloid to those atoms.", "Electrons between the atoms, as in an electride, count as an atom's unless the density has a maximum there.", "The values leave out spin–orbit coupling."], "caution": "The crystal's structure or ground state is in some doubt; see the notes after the results.", "structure": {"cell": {"a": 4.339, "c": 10.915}, "sites": [["Au", "1a", 0, 0, 0], ["Au", "1a", 0, 0, 0.2677], ["Au", "1a", 0, 0, 0.5342], ["Au", "1b", "1/3", "2/3", 0.147], ["Au", "1b", "1/3", "2/3", 0.6881], ["Au", "1c", "2/3", "1/3", 0.3849], ["Au", "1c", "2/3", "1/3", 0.8491], ["Zn", "1a", 0, 0, 0.7665], ["Zn", "1b", "1/3", "2/3", 0.445], ["Al", "1c", "2/3", "1/3", 0.0886]], "relaxed_in": "r²SCAN", "starting_structure": "a calculated one from the Alexandria database"}, "values": {"mean_charges_e": {"Au": -0.47, "Zn": 0.66, "Al": 2.0}, "charges_of_unlike_sites_e": {"Au1": -0.65, "Au2": -0.19, "Au3": -0.29, "Au4": -1.01, "Au5": -0.32, "Au6": -0.36, "Au7": -0.49}, "mean_basin_volumes_Å3": {"Au": 21.4, "Zn": 11.1, "Al": 6.3}}, "ground_state": {"method": "r²SCAN", "program": "our DFT code", "energy_above_hull_meV_per_atom": 65, "magnetic_order": "none"}, "notes_on_the_results": {"notes": ["The remaining notes are on the crystal's structure and ground state.", "Another structure of this formula, one from Alexandria in space group C2/c, lies 52 meV per atom below the crystal."]}, "run_times": {"this_property": ["Our DFT code, r²SCAN single point with Bader charges (10 atoms, 576 k-points): 73 s on 4 vCPUs (Intel Xeon)."]}}